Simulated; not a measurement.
{"formula": "Ti8Zn", "space_group": "I4/mmm", "property": "electric field gradients and quadrupole couplings", "method": {"name": "r²SCAN", "program": "dft", "known_error": "In our tests on 74 crystals, none a known magnet or with a U, 83 quadrupole couplings lay typically 10% from the measured ones, but small ones can be far off, and in four salts with nearly degenerate d orbitals Fe's Mössbauer splittings were mostly 1.6 to 3 times too large."}, "notes": ["The gradients are for atoms at rest. Vzz is the tensor's principal value of largest size. A coupling is the size of eQVzz/h, for the isotope's tabulated quadrupole moment Q (Stone, IAEA, INDC(NDS)-0833, 2021). A site's number counts its element's sites in the structure's order."], "caution": "Some of these results are doubtful; see the notes after them.", "values": {"sites": {"Ti1": {"Vzz_1e21_V_per_m2": -0.52, "asymmetry": 0.24, "isotope": "49Ti", "quadrupole_coupling_size_MHz": 3.11, "highest_NQR_line_MHz": 0.663}, "Ti2": {"Vzz_1e21_V_per_m2": -0.78, "asymmetry": 0.35, "isotope": "49Ti", "quadrupole_coupling_size_MHz": 4.66, "highest_NQR_line_MHz": 0.986}, "Zn": {"Vzz_1e21_V_per_m2": -1.59, "asymmetry": 0.05, "Vzz_axis": "along c", "isotope": "67Zn", "quadrupole_coupling_size_MHz": 4.69, "highest_NQR_line_MHz": 1.41}}}, "structure": {"cell": {"a": 8.702, "c": 4.034}, "sites": [["Ti", "8h", 0.3337, 0.3337, 0], ["Ti", "8i", 0.3355, 0, 0], ["Zn", "2a", 0, 0, 0]], "relaxed_in": "r²SCAN", "starting_structure": "a calculated one from the Alexandria database"}, "ground_state": {"method": "r²SCAN", "program": "dft", "energy_above_hull_meV_per_atom": 53, "magnetic_order": "antiferromagnetic"}, "notes_on_the_results": {"notes": ["At Ti1 and Ti2, a coarser mesh of k-points may change the gradient by up to a quarter, or by 0.04 × 10²¹ V/m² where it is small.", "The gradients are those of the magnetic state, whose order, uneven filling of the orbitals or slight distortion can give a site a gradient or an asymmetry that the structure's symmetry forbids. Where it makes a site's atoms differ, the largest is given. Vzz runs from −0.78 to −0.64 at Ti2. An NQR line leaves out the hyperfine field of that order, which would split it.", "The remaining notes are on the crystal's structure and ground state.", "DFT often gives a metal weak moments that the real one lacks, so this one's may not be real."]}, "run_times": {"this_property": ["r²SCAN single point with electric field gradients, 2 runs (9 atoms, spin-polarised): 1.8 min (1,296 k-points) and 4.3 min (2,560 k-points) on 16 vCPUs (AMD EPYC)."]}}